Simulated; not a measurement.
{"formula": "PtC10N2H8Cl4", "space_group": "P-1", "property": "Bader charges", "method": {"name": "r²SCAN+rVV10, with Bader's analysis of the density", "program": "our DFT code", "known_error": "In our tests on over 100 crystals, our DFT code's and VASP's mean charges of an element differed by 0.01 e in the median, and by about 0.3 e at most, in perchlorates, where our DFT code's match a calculation with all the electrons."}, "notes": ["Sites are numbered by element in the order of the structure's list, and are given only where an element's atoms differ by 0.05 e or more.", "A Bader charge is not an oxidation state: in a salt it's usually smaller, and in an alloy it also counts how the atoms share the space.", "Our own script averages the atoms' charges, and gives any maximum of the density on a bond between two like atoms of a non-metal or metalloid to those atoms.", "The values leave out spin–orbit coupling.", "The remaining notes are on the crystal's structure and ground state.", "In a crystal of molecules, the gap in r²SCAN+rVV10 was typically 35 to 45% narrower than by G₀W₀ in our tests.", "With spin–orbit coupling a gap in r²SCAN+rVV10 is usually too narrow, so it needn't be nearer the real one than the gap without."], "values": {"mean_charges_e": {"N": -1.27, "H": 0.12, "Pt": 0.71, "C": 0.23, "Cl": -0.37}, "charges_of_unlike_sites_e": {"C1": 0.51, "C2": 0.04, "C3": 0.05, "C4": 0.04, "C5": 0.53, "Cl1": -0.53, "Cl2": -0.21}, "mean_basin_volumes_Å3": {"N": 11.6, "H": 6.1, "Pt": 21.3, "C": 10.2, "Cl": 29.9}}, "structure": {"cell": {"a": 5.307, "b": 6.919, "c": 9.324, "alpha": 74.9, "beta": 85.07, "gamma": 83.18}, "sites": [["N", "2i", 0.2635, 0.9063, 0.8579], ["H", "2i", 0.0804, 0.6552, 0.865], ["H", "2i", 0.204, 0.9533, 0.3433], ["H", "2i", 0.3783, 0.5402, 0.6784], ["H", "2i", 0.4752, 0.1454, 0.8396], ["Pt", "1a", 0, 0, 0], ["C", "2i", 0.2391, 0.7386, 0.8147], ["C", "2i", 0.3601, 0.0436, 0.301], ["C", "2i", 0.3912, 0.2129, 0.3483], ["C", "2i", 0.407, 0.6745, 0.7111], ["C", "2i", 0.4619, 0.012, 0.802], ["Cl", "2i", 0.0611, 0.6908, 0.168], ["Cl", "2i", 0.1828, 0.2821, 0.4823]], "relaxed_in": "r²SCAN+rVV10", "starting_structure": "a measured one from the Crystallography Open Database"}, "ground_state": {"method": "r²SCAN+rVV10", "program": "our DFT code", "energy_above_hull_meV_per_atom": 276, "magnetic_order": "none"}, "notes_on_the_results": {"notes": ["The basins leave out 4% of the cell, where the density is under 0.001 electrons per bohr³."]}, "run_times": {"this_property": ["Our DFT code, r²SCAN+rVV10 single point with Bader charges (25 atoms, 140 k-points): 20 s on 16 vCPUs (AMD EPYC)."]}}